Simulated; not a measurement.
{"material": "amorphous SiO₂/largely crystalline HfO₂ with an oxide layer of 75% Li and 25% Ta", "family": "dipole layers between amorphous silica and largely crystalline hafnia", "design": {"dopant": "Ta", "codopant": "Li", "share": 75}, "added_cations_1e14_per_cm2": {"Li": 5.44, "Ta": 1.81}, "method": "Learned potentials made this structure. NEP89 quenched the two films, and PET-MAD relaxed them, and then, with every mass set to 25 u, melted the middle of the stack at 5000 K, held it at 3200 K for 4.5 ps, cooled it to 1400 K in 9 ps and then to 100 K, and relaxed it. r²SCAN at 500 eV (PAW, Γ point, dipole correction) then relaxed it for up to 12 steps, towards 0.12 eV/Å. Atoms tagged 0 stayed where the potentials put them, and those tagged 2 moved as one body. The undoped stacks' and crystalline oxides' values were calculated beforehand in the DFT code, with the same PAW files. A threshold shift is the vacuum step of a blank, which is the same stack with a layer of HfO₂, less this stack's.", "check_against_measurements": "This method missed its check: for six elements, differences between mean shifts were 0.32 V off, where 0.25 was allowed and predicting no change gives 0.44. That supports a large change's direction, and not its size. The other quantities are unchecked. No measured shift was compared for Li.", "limits": "There is no silicon channel, gate metal or fixed charge, and the layer was put at the interface by hand. The potentials have no explicit long-range electrostatics. PET-MAD's energies favour large dipoles more than r²SCAN's do, so it probably exaggerates differences between layers. The slab's free faces can set its gap. The melt's height is fixed by an assumed volume for each oxide, which the added thickness mostly repeats.", "note": "This is one small glass. Its step scatters from glass to glass by 0.6 to 1.2 V, depending on the layer, so only the mean of many is a prediction. A state's shares are as the DFT code divides it among the atoms, and another division would give other shares.", "zero_of_the_shifts": "The blank only adds HfO₂ to HfO₂, which should shift nothing, yet its vacuum step lies 0.26 ± 0.05 V from that of the stack with no layer, for an unknown cause. So the zero of these shifts is unsure by about that much, and those from the blank were mostly more negative than the measured ones.", "threshold_shift_of_all_cells_V": {"mean": -0.899, "standard_error": 0.077, "cells": 127, "mean_from_the_stack_with_no_layer": -0.644}, "r2SCAN": {"vacuum_step_hafnia_less_silica_eV": 0.082, "slab_gap_eV": 3.417, "highest_filled_state_shares": {"O": 0.95, "Si": 0.0, "Hf": 0.05, "Li": 0.0, "Ta": 0.0}, "lowest_empty_state_shares": {"O": 0.58, "Si": 0.39, "Hf": 0.0, "Li": 0.01, "Ta": 0.02}, "threshold_shift_V": -0.829, "largest_force_left_eV_per_angstrom": 0.156, "dopants": {"Li": {"effective_coordination_number": 3.16, "oxygen_bond_angstrom": 1.911, "share_of_its_oxygens_on_Si": 0.56, "share_of_its_oxygens_on_Hf": 0.5}, "Ta": {"effective_coordination_number": 3.79, "oxygen_bond_angstrom": 1.846, "share_of_its_oxygens_on_Si": 0.38, "share_of_its_oxygens_on_Hf": 0.38}}, "Si_O_Si_bridges": 40, "oxygens_on_one_Si": 15, "O_O_bonds": 0}, "structure_from_the_learned_potentials": {"cell_angstrom": [10.5, 10.5, 28.0], "elements": "O Si Si O Si Si O O O O O O O O Si Si O Si O O Si O Si O O O O O O O O O Si Si Si Si O Si O O O O O O O O O Si Si Si O O Si O Si Si Si O O Si O Si O O O O O O O O Si O O O O Hf O Hf Hf O O Hf O O Hf O O O O O O O O O Hf O O O O Hf Hf O Hf Hf Hf O O Hf O Hf O O Hf Hf Hf O Hf O Hf Hf O Hf O O O O O O O O O O O O Hf O O Hf O O Hf Hf O O Li O O Li O Ta O Li Li O Ta O O Li O Li", "tags": "0011110101001001111010101000011110000011100111111000010001011110000010012121122121112112222211121212122112222122222112121111111221211112222112121111111111111111", "positions_angstrom": [[3.792, 8.636, 7.82], [7.759, 6.128, 6.087], [9.659, 1.539, 9.8], [6.374, 0.646, 10.396], [9.874, 8.604, 8.132], [3.701, 8.946, 10.992], [2.529, 9.743, 5.891], [4.044, 4.878, 9.975], [0.84, 8.974, 7.694], [8.787, 9.273, 7.316], [9.82, 1.981, 8.222], [0.315, 0.647, 6.202], [9.771, 7.358, 9.113], [5.934, 2.507, 5.796], [5.158, 8.145, 8.561], [7.675, 10.368, 11.057], [0.025, 0.999, 13.861], [3.18, 1.109, 9.275], [0.918, 8.308, 15.192], [5.305, 6.587, 8.179], [2.726, 4.417, 13.733], [7.894, 6.068, 7.698], [2.91, 3.933, 10.715], [7.062, 10.428, 5.751], [6.488, 3.193, 9.792], [6.581, 5.103, 5.639], [7.075, 1.338, 7.949], [5.059, 8.904, 5.513], [7.426, 7.683, 5.678], [4.945, 8.396, 10.103], [4.029, 8.276, 15.014], [8.918, 2.758, 10.49], [7.751, 3.876, 10.669], [0.003, 4.905, 6.226], [1.467, 10.311, 6.975], [2.9, 5.617, 6.02], [6.392, 8.9, 7.818], [5.436, 4.038, 6.104], [3.134, 3.705, 12.288], [2.347, 8.012, 10.847], [0.24, 1.081, 10.985], [0.161, 3.307, 6.072], [8.515, 2.015, 5.9], [7.373, 4.187, 12.158], [9.611, 3.679, 16.947], [2.555, 6.067, 13.194], [2.757, 2.519, 9.96], [10.051, 0.5, 12.404], [6.086, 1.735, 9.213], [7.073, 1.446, 6.33], [10.377, 5.223, 7.825], [4.625, 1.343, 8.528], [3.629, 8.592, 6.184], [8.513, 5.16, 9.944], [6.535, 8.962, 6.18], [9.963, 1.967, 6.602], [4.356, 5.309, 8.444], [10.347, 6.702, 12.108], [9.2, 5.596, 5.505], [6.729, 10.322, 15.191], [3.287, 10.422, 10.4], [5.143, 8.493, 13.844], [8.797, 0.121, 9.764], [1.372, 5.433, 5.552], [4.016, 4.548, 5.433], [2.956, 5.472, 7.645], [5.168, 4.098, 7.719], [2.117, 0.875, 8.049], [10.134, 9.398, 12.709], [3.246, 7.139, 5.612], [9.157, 5.873, 8.677], [7.541, 8.848, 11.3], [4.354, 7.557, 22.567], [2.867, 6.922, 17.371], [0.856, 10.372, 22.522], [4.315, 8.254, 17.01], [4.569, 9.278, 18.79], [0.856, 3.752, 21.032], [4.356, 9.003, 21.045], [5.796, 6.879, 17.099], [6.108, 5.167, 20.551], [2.39, 5.174, 18.454], [7.839, 3.961, 18.87], [8.088, 6.281, 17.768], [4.355, 3.751, 21.035], [8.391, 0.795, 12.238], [3.219, 1.618, 15.598], [6.108, 10.416, 20.561], [0.855, 5.117, 22.507], [7.853, 10.371, 22.522], [7.858, 5.118, 22.507], [2.606, 5.165, 20.552], [6.113, 9.593, 16.573], [3.944, 4.189, 14.729], [9.987, 4.678, 15.185], [7.853, 2.313, 22.563], [8.468, 3.44, 14.809], [7.853, 7.558, 22.566], [0.764, 6.542, 18.879], [6.104, 6.413, 22.137], [7.664, 7.435, 16.092], [4.353, 2.311, 22.565], [0.856, 9.005, 21.048], [0.917, 7.81, 17.284], [7.805, 2.767, 16.623], [2.606, 2.637, 20.75], [9.606, 7.89, 20.756], [7.855, 9.004, 21.046], [9.604, 10.417, 20.566], [6.315, 5.235, 18.346], [6.104, 7.89, 20.754], [2.605, 10.418, 20.563], [9.605, 6.412, 22.137], [9.604, 1.17, 22.146], [2.605, 6.413, 22.137], [0.701, 9.232, 18.834], [9.748, 5.143, 18.408], [0.855, 2.313, 22.562], [9.42, 10.12, 18.331], [6.105, 1.166, 22.144], [6.206, 4.018, 16.702], [10.078, 9.664, 14.815], [1.188, 4.179, 14.198], [9.407, 8.544, 16.924], [10.494, 0.402, 16.479], [8.027, 1.106, 17.902], [8.602, 6.208, 14.915], [9.604, 2.638, 20.752], [4.359, 10.369, 22.519], [2.513, 3.944, 16.958], [4.356, 5.117, 22.508], [2.544, 9.505, 16.955], [2.105, 1.386, 18.225], [0.2, 5.939, 16.621], [4.208, 3.159, 16.524], [9.606, 5.165, 20.55], [6.103, 2.638, 20.751], [7.854, 3.752, 21.033], [2.606, 7.891, 20.755], [5.188, 1.682, 17.725], [6.15, 0.166, 18.448], [2.605, 1.168, 22.145], [7.759, 9.246, 18.953], [0.855, 7.558, 22.566], [2.657, 10.14, 18.834], [4.219, 8.667, 12.486], [5.73, 10.02, 13.974], [7.182, 5.623, 13.511], [7.035, 1.366, 15.324], [1.922, 0.758, 16.612], [1.572, 4.906, 10.617], [2.438, 7.504, 14.536], [7.66, 10.107, 8.415], [8.066, 9.371, 14.975], [1.526, 6.491, 11.654], [0.839, 3.966, 18.997], [4.4, 4.464, 18.712], [7.731, 2.629, 13.325], [6.304, 7.413, 14.162], [8.969, 8.006, 12.066]]}, "structure_after_r2SCAN": {"cell_angstrom": [10.5, 10.5, 28.0], "elements": "O Si Si O Si Si O O O O O O O O Si Si O Si O O Si O Si O O O O O O O O O Si Si Si Si O Si O O O O O O O O O Si Si Si O O Si O Si Si Si O O Si O Si O O O O O O O O Si O O O O Hf O Hf Hf O O Hf O O Hf O O O O O O O O O Hf O O O O Hf Hf O Hf Hf Hf O O Hf O Hf O O Hf Hf Hf O Hf O Hf Hf O Hf O O O O O O O O O O O O Hf O O Hf O O Hf Hf O O Li O O Li O Ta O Li Li O Ta O O Li O Li", "tags": "0011110101001001111010101000011110000011100111111000010001011110000010012121122121112112222211121212122112222122222112121111111221211112222112121111111111111111", "positions_angstrom": [[3.792, 8.636, 7.82], [7.759, 6.128, 6.087], [9.652, 1.541, 9.77], [6.433, 0.615, 10.364], [9.872, 8.624, 8.156], [3.722, 9.087, 10.946], [2.529, 9.743, 5.891], [4.056, 4.95, 9.98], [0.84, 8.974, 7.694], [8.788, 9.27, 7.317], [9.82, 1.981, 8.222], [0.315, 0.647, 6.202], [9.782, 7.356, 9.111], [5.934, 2.507, 5.796], [5.158, 8.145, 8.561], [7.74, 10.379, 11.082], [0.134, 1.358, 13.676], [3.167, 1.202, 9.258], [1.173, 8.812, 15.09], [5.305, 6.587, 8.179], [2.831, 4.748, 13.622], [7.894, 6.068, 7.698], [2.883, 4.036, 10.691], [7.062, 10.428, 5.751], [6.45, 3.188, 9.769], [6.581, 5.103, 5.639], [7.075, 1.338, 7.949], [5.059, 8.904, 5.513], [7.426, 7.683, 5.678], [4.958, 8.47, 10.086], [4.135, 8.853, 14.908], [8.876, 2.752, 10.423], [7.719, 3.866, 10.63], [0.003, 4.905, 6.226], [1.467, 10.311, 6.975], [2.9, 5.617, 6.02], [6.392, 8.9, 7.818], [5.436, 4.038, 6.104], [3.128, 3.846, 12.26], [2.366, 8.179, 10.765], [0.316, 1.169, 10.868], [0.161, 3.307, 6.072], [8.515, 2.015, 5.9], [7.325, 4.176, 12.105], [9.678, 4.238, 16.726], [2.647, 6.346, 12.984], [2.755, 2.632, 9.902], [10.154, 0.66, 12.314], [6.086, 1.717, 9.216], [7.073, 1.446, 6.33], [10.377, 5.223, 7.825], [4.625, 1.343, 8.528], [3.629, 8.592, 6.184], [8.501, 5.148, 9.924], [6.535, 8.962, 6.18], [9.963, 1.967, 6.602], [4.356, 5.309, 8.444], [10.365, 6.812, 12.129], [9.2, 5.596, 5.505], [6.889, 10.874, 14.947], [3.302, 10.563, 10.405], [5.263, 8.98, 13.755], [8.851, 0.081, 9.758], [1.372, 5.433, 5.552], [4.016, 4.548, 5.433], [2.956, 5.472, 7.645], [5.168, 4.098, 7.719], [2.117, 0.875, 8.049], [10.292, 9.599, 12.725], [3.246, 7.139, 5.612], [9.157, 5.873, 8.677], [7.592, 8.881, 11.423], [4.514, 8.217, 22.344], [3.055, 7.568, 17.315], [1.017, 11.032, 22.299], [4.474, 8.9, 16.882], [4.741, 10.015, 18.588], [1.016, 4.412, 20.809], [4.517, 9.663, 20.822], [5.949, 7.555, 17.029], [6.268, 5.827, 20.327], [2.541, 5.757, 18.236], [7.961, 4.572, 18.644], [8.258, 6.848, 17.513], [4.515, 4.411, 20.811], [8.486, 0.88, 12.162], [3.505, 2.207, 15.312], [6.268, 11.077, 20.337], [1.015, 5.777, 22.284], [8.014, 11.031, 22.298], [8.018, 5.778, 22.284], [2.766, 5.826, 20.328], [6.236, 10.261, 16.358], [4.15, 4.713, 14.512], [10.106, 5.255, 15.016], [8.013, 2.973, 22.34], [8.458, 4.157, 14.616], [8.013, 8.218, 22.342], [0.887, 7.12, 18.692], [6.265, 7.073, 21.914], [7.789, 7.994, 15.864], [4.514, 2.971, 22.342], [1.016, 9.665, 20.824], [1.11, 8.378, 17.153], [7.824, 3.358, 16.444], [2.766, 3.297, 20.527], [9.766, 8.55, 20.532], [8.016, 9.664, 20.823], [9.764, 11.077, 20.342], [6.452, 5.87, 18.135], [6.265, 8.55, 20.531], [2.765, 11.078, 20.34], [9.765, 7.072, 21.914], [9.764, 1.83, 21.923], [2.765, 7.073, 21.914], [0.91, 9.87, 18.632], [9.885, 5.709, 18.189], [1.016, 2.974, 22.339], [9.634, 10.752, 18.127], [6.265, 1.826, 21.921], [6.326, 4.771, 16.421], [10.266, 10.11, 14.797], [1.306, 4.546, 14.135], [9.613, 9.164, 16.723], [10.752, 1.0, 16.33], [8.277, 1.71, 17.66], [8.845, 6.877, 14.671], [9.765, 3.298, 20.528], [4.52, 11.029, 22.296], [2.692, 4.61, 16.681], [4.517, 5.777, 22.284], [2.755, 10.18, 16.752], [2.628, 2.12, 17.909], [0.386, 6.48, 16.438], [4.391, 3.776, 16.34], [9.766, 5.826, 20.326], [6.264, 3.298, 20.528], [8.014, 4.412, 20.81], [2.766, 8.552, 20.532], [5.738, 2.43, 17.359], [6.397, 0.79, 18.234], [2.766, 1.828, 21.922], [7.933, 9.892, 18.714], [1.016, 8.218, 22.343], [2.89, 10.85, 18.61], [4.27, 8.936, 12.438], [5.878, 10.506, 13.737], [7.314, 5.371, 13.575], [7.273, 1.914, 15.006], [2.192, 1.419, 16.36], [1.559, 5.013, 10.552], [2.613, 8.053, 14.245], [7.654, 10.101, 8.442], [8.208, 9.9, 14.804], [1.503, 6.65, 11.524], [0.994, 4.546, 18.756], [4.552, 5.01, 18.501], [7.898, 2.846, 13.367], [6.418, 7.947, 14.191], [8.932, 8.101, 12.502]]}, "run_times": ["melt and quench of 2 cells with the learned potential PET-MAD, 64 runs (160 atoms): 2,686 to 5,239 s each on 4 vCPUs (AMD EPYC, Intel Xeon).", "r²SCAN relaxation, 127 runs (160 atoms): 99 to 911 s each on 16 vCPUs (AMD EPYC, Intel Xeon).", "HSE06 single point, 3 runs (160 atoms): 622 to 738 s each on 16 vCPUs (Intel Xeon)."]}